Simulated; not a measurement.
{"formula": "LiCoF4", "space_group": "P2_1/c", "property": "magnetic ground state among collinear orders", "method": {"name": "r²SCAN+U (U = 2.3 eV on Co)", "program": "dft", "known_error": "On oxides and halides with a U in our tests, it told rightly whether a magnet has a net moment or is an antiferromagnet in 158 of 184, missed measured ordered moments by 0.3 μB on average, and gave an order to 10 of 11 that really have none. Its competing phases and elements may have used one too. Put on one zero, their energies agreed within 0.13 meV per atom in nine of ten, but about one magnetic run in fifty ended in another state."}, "notes": ["The moments are spins alone, and a site's is that within a sphere whose radius is about 0.4 of its atom's shortest bond.", "A label such as F1 counts that element's sites, in the structure's order.", "In our tests on five chlorides and bromides, the gap in r²SCAN with a U was up to 1.5 eV too narrow. We have tested no fluoride, whose gap may be several eV too narrow."], "caution": "Some of these results are doubtful; see the notes after them.", "values": {"magnetic_order": "antiferromagnetic", "kind_of_order_is_decided_in_this_method": true, "net_moment_μB_per_formula_unit": 0.0, "site_moments_μB": {"Co": [3.09, -3.09], "F1": [0.17, -0.17]}, "list_of_orders": [{"order": "the ground state's order (spins opposed in all of the Co–Co pairs at 3.63 Å, none at 4.68 Å and all at 5.42 Å)", "energy_meV_per_magnetic_atom": -52}, {"order": "spins opposed in all of the Co–Co pairs at 3.63 Å, none at 4.68 Å and none at 5.42 Å", "energy_meV_per_magnetic_atom": -52}, {"order": "spins opposed in half of the Co–Co pairs at 3.63 Å, all at 4.68 Å and all at 5.42 Å", "energy_meV_per_magnetic_atom": -27}, {"order": "spins opposed in half of the Co–Co pairs at 3.63 Å, none at 4.68 Å and all at 5.42 Å", "energy_meV_per_magnetic_atom": -26}, {"order": "parallel spins", "energy_meV_per_magnetic_atom": 0}]}, "structure": {"cell": {"a": 5.431, "b": 4.653, "c": 5.567, "beta": 114.67}, "sites": [["Li", "2a", 0, 0, 0], ["Co", "2d", 0.5, 0, 0.5], ["F", "4e", 0.1739, 0.1853, 0.3678], ["F", "4e", 0.3541, 0.7078, 0.6607]], "relaxed_in": "r²SCAN+U (U = 2.3 eV on Co)", "starting_structure": "a measured one from the Crystallography Open Database"}, "measured": ["The measured magnetic order is antiferromagnetic, at 2 K, by neutron diffraction, on a powder (Lacorre et al., Journal of Solid State Chemistry, 1989).", "The measured ordered moment of its Co atoms is 3.62 μB, at 2 K, by neutron diffraction, on a powder (Lacorre et al., Journal of Solid State Chemistry, 1989).", "A real order can be non-collinear, or repeat over a longer distance than any of the few arrangements that are calculated.", "An ordered moment that is measured by neutrons includes the orbital part, and in an antiferromagnet is lowered by zero-point fluctuations of the spins, while a calculated one is the spin within a sphere."], "ground_state": {"method": "r²SCAN+U", "program": "dft", "energy_above_hull_meV_per_atom": 0}, "notes_on_the_results": {"notes": ["By their coarse meshes of k-points, the list's energies can be several meV off.", "Spins are opposed in all of the Co–Co pairs at 3.63 Å and in none at 4.65 Å. The spins form alternating (1 0 −2) layers, 2.8 Å apart.", "This is the lowest state found from 11 collinear starts. The list's distances and energies, per Co, are from rougher runs with fewer k-points, on the structure relaxed from parallel spins. With the two compared states relaxed and with the full k-points, this state lies 55 meV per Co below parallel spins. The list leaves out further states, from −26 up.", "The electrons with a U may settle in several states, and this is the lowest that a search found in this cell."]}}